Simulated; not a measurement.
{"material": "amorphous Ti₈₅Bi₈Si₇ oxide", "family": "optical oxide films and glasses", "design": {"base": "Ti", "second": "Bi", "second_percent": 8, "third": "Si", "third_percent": 7, "fourth": null, "fourth_percent": 0}, "nominal_atomic_percent": {"Bi": 2.7, "O": 66.22, "Si": 2.36, "Ti": 28.72}, "method": "The learned potential PET-MAD-S 1.6 cooled 6 melts of about 100 atoms (starting temperature 3000 to 3200 K) at 66 to 69 K/ps, with its pressure corrected to DFT's, to 45% of their starting temperature, and then to 300 K in a few ps. r²SCAN+rVV10 then relaxed each glass's atoms and volume at 0 K. Springs kept the hot anions from pairing. So fast a quench leaves more disorder than a real glass has, and the composition may really crystallise or unmix. VASP then calculated the cells in r²SCAN+rVV10 at one k-point, without spin. A cell counts as relaxed if no force is over 0.15 eV/Å. A learned potential proposes how the ions follow a strain or a field, and directions in which it slides are pinned. That can leave one cell's modulus a fifth too high. The moduli are Voigt's averages, an upper bound. Neighbours are counted within 1.32 times the cation's usual distance to its three nearest anions, and their means are over the cations. The mean bond length averages each kind of bond's median. The formation energy is from the elements' crystals and molecules, whose runs had their own cutoff and k-meshes, with no correction. The electrons' responses are plain r²SCAN's. The spectrum is of independent electrons on a finer mesh, with the empty bands raised by HSE06's shift. Tauc's line is fitted where α is 30,000 to 200,000 per cm, and no gap is given where it ends well below the cells' lowest transitions. The index is at 633 nm, from ε∞ in a finite field, with that spectrum's dispersion.", "check_against_measurements": {"summary": "Against measurements on dense films and bulk glasses of oxides and oxynitrides, this method's mean error, and its root-mean-square error in a change, were: density 1% low and 5% (45 cases); Young's modulus 18% low and 21% (29 cases); index 1% high and 3% (34 cases); dielectric constant κ 3% low and 37% (76 cases); Tauc gap 13% low and 23% (31 cases, and 1 with no value). Over amorphous materials of all sorts, they were 1% high and 2% for 50 bond lengths, and 1% high and 13% for 53 coordination numbers. No formation energy or thermal conductivity was compared.", "properties": {"density": {"bar": "met", "least_change_taken_as_resolved": "12%"}, "Young's modulus": {"bar": "missed, with an error in a change of 21% (23% among films), against a bar of 11% and 64% for predicting no change", "least_change_taken_as_resolved": "26%"}, "refractive index": {"bar": "missed, with an error in a change of 4.1% among films, against a bar of 3.5% and 19% for predicting no change", "least_change_taken_as_resolved": "7%"}, "dielectric constant κ": {"bar": "missed, with an error in a change of 37% (45% among films), against a bar of 15% and 90% for predicting no change", "least_change_taken_as_resolved": "57%"}, "Tauc gap": {"bar": "missed, with an error in a change of 23%, against a bar of 9% and 39% for predicting no change", "least_change_taken_as_resolved": "26%"}, "mean bond length": {"bar": "missed, with an error in a change of 2.7% among films, against a bar of 2% and 22% for predicting no change", "least_change_taken_as_resolved": "4%"}, "mean coordination number": {"bar": "missed, with an error in a change of 13% (15% among films), against a bar of 10% and 69% for predicting no change", "least_change_taken_as_resolved": "17%"}}}, "density_g_per_cm3": {"mean": 4.252, "standard_error": 0.057, "cells": 6}, "youngs_modulus_gpa": {"mean": 108.886, "standard_error": 4.216, "cells": 4}, "refractive_index": {"mean": 2.345, "standard_error": 0.018, "cells": 4}, "static_dielectric_constant": {"mean": 26.952, "standard_error": 1.58, "cells": 4}, "tauc_gap_ev": {"mean": 3.993, "standard_error": 0.071, "cells": 4}, "mean_coordination": {"mean": 5.493, "standard_error": 0.056, "cells": 6}, "mean_bond_length_angstrom": {"mean": 1.962, "standard_error": 0.004, "cells": 6}, "formation_energy_ev_per_atom": {"mean": -3.137, "standard_error": 0.02, "cells": 6}, "reuss_lower_bound_on_youngs_modulus_gpa": 98.874, "neighbours": {"Bi": {"O": {"number": 6.188, "median_distance_angstrom": 2.375}}, "O": {"Bi": {"number": 0.249, "median_distance_angstrom": 2.375}, "Si": {"number": 0.143, "median_distance_angstrom": 1.628}, "Ti": {"number": 2.41, "median_distance_angstrom": 1.939}}, "Si": {"O": {"number": 4.071, "median_distance_angstrom": 1.628}}, "Ti": {"O": {"number": 5.543, "median_distance_angstrom": 1.939}}}, "spectrum": {"note": "Near and below the gap it includes the defect states that so fast a quench leaves.", "photon_energy_ev": [3.0, 3.5, 4.0, 4.5, 5.0, 5.5, 6.0, 6.5, 7.0], "epsilon_2": [0.0, 0.0, 0.053, 1.205, 4.153, 6.584, 6.761, 6.429, 5.809]}, "notes_on_the_results": {"remarks": ["Cell 1 gave no elastic constants. They came out unstable, which this method's noise can cause.", "Cell 5 gave no elastic constants. They came out unstable, which this method's noise can cause.", "HSE06's highest filled and lowest empty levels at Γ, which may be a defect's, lie 4.11, 4.07, 3.97, 3.88 eV apart in the cells. It puts the six levels on each side of the gap 1.15 eV further apart, on average, than r²SCAN does.", "Tauc's line is fitted to the cells' mean r²SCAN spectrum of independent electrons, raised by that much, where α is 30,000 to 200,000 cm⁻¹. α first reaches 10,000 cm⁻¹ at 4.15 eV and 100,000 cm⁻¹ at 4.55 eV.", "The cells' own indices are 2.324, 2.307, 2.367, 2.382, and those cells' mean density is 4.203 g/cm³."]}, "run_times": ["melt and quench on the learned potential PET-MAD-S 1.6 (with VASP's single points, to correct its pressure), 6 runs (98 to 103 atoms): 4,069 to 7,857 s each on 4 vCPUs (AMD EPYC, Intel Xeon).", "r²SCAN+rVV10 relaxation in VASP, 6 runs (98 to 103 atoms): 692 to 10,672 s each on 16 vCPUs (AMD EPYC, Intel Xeon).", "r²SCAN response to a field in VASP, 4 runs (98 to 103 atoms): 979 to 1,977 s each on 16 vCPUs (AMD EPYC, Intel Xeon).", "r²SCAN+rVV10 force constants in VASP, 4 runs (98 to 103 atoms): 722 to 2,069 s each on 16 vCPUs (AMD EPYC, Intel Xeon).", "r²SCAN+rVV10 elastic constants in VASP, with no result, 2 runs: 2,511 to 2,855 s each on 16 vCPUs (AMD EPYC, Intel Xeon).", "HSE06 levels in VASP, 4 runs (98 to 103 atoms): 300 to 386 s each on 16 vCPUs (AMD EPYC, Intel Xeon).", "r²SCAN optical spectrum in VASP, 4 runs (98 to 103 atoms): 682 to 1,045 s each on 16 vCPUs (AMD EPYC, Intel Xeon).", "r²SCAN response to a field in VASP (again, by damped steps, as the Born charges had missed their sum rule) (103 atoms): 4,077 s on 16 vCPUs (AMD EPYC).", "r²SCAN+rVV10 elastic constants in VASP, 4 runs (98 to 103 atoms): 2,301 to 5,326 s each on 16 vCPUs (AMD EPYC)."]}